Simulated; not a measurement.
{"formula": "Fe2AlB2", "space_group": "Cmmm", "property": "vacancy", "of": {"defect": "Al vacancy", "ends_as": "Fe on Al's site, 4.8 Å from a vacancy of Fe", "charge": 0}, "method": {"name": "r²SCAN supercell, relaxed in a fixed cell", "program": "dft", "known_error": "In 25 pure metals the vacancy's energy was 0.3 eV from the measured one on average and up to 1.1 eV off; no alloy or metallic compound was checked, and of magnetic compounds only two oxides, whose O vacancies were 0.3 and 0.9 eV too high."}, "notes": ["It is in a ferromagnetic supercell of 100 atoms that repeats every 10.7 Å.", "In the compound the chemical potential of Al is at most its element's, and wherever it is lower, the vacancy costs less by as much.", "The remaining notes are on the crystal's structure and ground state.", "r²SCAN puts the magnetic metals Cr, Fe and Co too low in energy beside many of their compounds, so one that has been made can seem unstable, most of all where that element is among its competing phases.", "r²SCAN can give a metal moments that are too large, or that the real one lacks, and can choose the wrong order."], "caution": "Some of these results are doubtful; see the notes after them.", "values": {"formation_energy_with_its_atom_put_in_its_element_eV": 1.89, "the_same_with_no_atom_moved_eV": 2.97, "element_as": "fcc Al (space group Fm-3m)", "change_of_net_moment_muB": 1.2}, "structure": {"cell": {"a": 2.89, "b": 10.939, "c": 2.864}, "sites": [["Fe", "4i", 0, 0.1472, 0], ["Al", "2c", 0.5, 0, 0.5], ["B", "4j", 0, 0.2943, 0.5]], "relaxed_in": "r²SCAN", "starting_structure": "a measured one from the Crystallography Open Database"}, "ground_state": {"method": "r²SCAN", "program": "dft", "energy_above_hull_meV_per_atom": 5, "magnetic_order": "ferromagnetic"}, "notes_on_the_results": {"notes": ["The energy with no atom moved is rough, since it adds the gain by relaxing as found on the relaxation's coarser k-points.", "Relaxing moves the nearest atoms: 2 B by 0.02 Å inwards; 8 Fe by under 0.01 Å on average. One Fe atom moves into the empty site and leaves its own, so the defect is an antisite, 4.8 Å from a vacancy of Fe. The distances that shorten by 0.4 Å or more, to under 3.6 Å, are 1 Fe–Fe from 5.19 to 2.58 Å, 1 Fe–Fe from 6.42 to 2.59 Å, 1 Fe–Fe from 4.07 to 2.59 Å, 1 Fe–Fe from 5.73 to 2.59 Å, 1 Fe–Fe from 7.18 to 2.59 Å, 1 Fe–Fe from 4.31 to 2.59 Å and 10 more, which may include new bonds.", "A learned potential (PET-OMat) gave DFT its first guess. It also pushed the atoms around this vacancy to look for other minima, and the lowest that it reached in that way led DFT to the same energy as another starting structure. The potential also relaxed nearby atoms of other elements into the empty site. Only its lowest result was a further starting structure for DFT, with one Fe moved in from 4.8 Å away, though the nearest Fe lies at 2.6 Å. That led to the lowest form. A form with the site still empty could persist behind a barrier, which wasn't calculated. Such a search can miss a still lower form. Also relaxed: the same site from its first guess, 0.92 eV higher (its largest move is B's 0.07 Å).", "The remaining notes are on the crystal's structure and ground state.", "The crystal lies 5 meV per atom above another structure of this formula, one from our own calculations in space group Pbam."]}, "run_times": {"this_property": ["The learned potential PET-OMat, relaxations of a supercell with a vacancy (99 atoms, 1 defect position): 1.9 min on 16 vCPUs (Intel Xeon).", "r²SCAN relaxation in a fixed cell, 4 runs (16 k-points, spin-polarised): from 60 s (99 atoms, 4 steps) to 6.3 min (100 atoms, 4 steps) on 16 vCPUs, summing to 12 min.", "r²SCAN single point, 5 runs (spin-polarised): from 40 s (5 atoms, 3,840 k-points) to 3.8 min (99 atoms, 192 k-points) on 16 vCPUs, summing to 9.8 min.", "r²SCAN single point (5 atoms, 320 k-points, spin-polarised): 6 s on 4 vCPUs (AMD EPYC).", "r²SCAN single point (99 atoms, 192 k-points, spin-polarised): 27 min on 32 vCPUs (Intel Xeon).", "Together these used 21 vCPU-hours.", "Its runs, timed or not, include those on the perfect crystal, but not any shared ones behind its element's energy.", "Besides those, the learned potential PET-OMat, relaxations with an atom of another element moved into the empty site: 14 min on 16 vCPUs (AMD EPYC), for 64 vacancies at once."]}}